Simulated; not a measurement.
{"formula": "RhIr4", "space_group": "I4/m", "property": "optical response and colour of a metal", "method": {"name": "r²SCAN", "program": "dft", "known_error": "In our tests on 21 metals, its reflectance near 633 nm missed the measured one by 4 percentage points in the median, but by 19 to 28 in copper, TiN and AuAl₂, and in an earlier test by 38 in VN."}, "notes": ["The spectrum is that of independent particles, without local fields or spin–orbit coupling. The free electrons' damping isn't calculated, but taken as 0.1 eV. The transitions between bands are smeared by 0.1 eV, and their lifetimes, which would smooth peaks and dips, are left out.", "A reflectance is a flat surface's at normal incidence, and the colour is that of its mirror reflection in daylight. They and ε are means over polarisations. The film is free-standing and has that mean ε, and the sunlight is AM1.5G. The sphere is far smaller than the wavelength, and a value for a range is a mean over photon energy.", "The lowest plasmon is taken as the first energy at which ε₁ rises through zero with an ε₂ under 2, or under 5 if that zero is sharp."], "values": {"unscreened_plasma_energy_of_free_electrons_eV": 9.38, "least_unscreened_plasma_energy_over_polarisations_eV": 9.29, "polarisation_of_plasmon_and_onset": "none, as they are those of the mean ε", "lowest_plasmon_eV": null, "interband_onset_eV": null, "reflectance_percent": {"450 nm": 77, "550 nm": 75, "633 nm": 76, "650 nm": 76}, "permittivity_at_633_nm": {"ε1": -25, "ε2": 38}, "interband_ε2": {"0.5 eV": 107, "0.75 eV": 70, "1 eV": 49, "1.25 eV": 39, "1.5 eV": 40, "2 eV": 36, "3 eV": 17, "5 eV": 4.8}, "plasmonic_quality_−ε1/ε2_at_633_nm": 0.67, "colour_CIELAB": {"L*": 90, "a*": 1, "b*": -1, "C*": 1}, "sunlight_absorbed_by_an_opaque_piece_percent": 20, "daylight_through_a_10_nm_film_percent": 9, "width_of_hyperbolic_range_eV": 0.0, "absorption_of_a_small_sphere_in_water_um2_per_um3": {"400 to 700 nm": 6.7, "700 to 1350 nm": 1.8}, "mean_interband_ε2_from_800_to_2500_nm": 56}, "structure": {"cell": {"a": 6.065, "c": 3.832}, "sites": [["Rh", "2a", 0, 0, 0], ["Ir", "8h", 0.1997, 0.4009, 0]], "relaxed_in": "r²SCAN", "starting_structure": "a calculated one from the Alexandria database"}, "ground_state": {"method": "r²SCAN", "program": "dft", "energy_above_hull_meV_per_atom": 2, "magnetic_order": "none"}, "notes_on_the_results": {"notes": ["The free electrons' plasma energy is 9.38 eV (9.3 across c and 9.5 along c). The mean ε₁ first rises through zero at 8.63 eV, but with an ε₂ of 3.1 that is too damped to count as a plasmon. With such a loss a zero counts only if its width is under a fifth of its energy, and this one's width is 3.58 eV. The mean ε has no plasmon up to 24 eV.", "The mean ε₂ of the transitions between bands is already over 1 at 0.3 eV, the lowest energy that is looked at, so no onset is given.", "The absorption of a small sphere of it in water has no strong, clear peak between 0.5 and 5 eV, but rises to 42 μm² per μm³ by 5 eV. The sphere's plasmon needs ε₁ near −3.5 and a small ε₂."]}, "run_times": {"this_property": ["r²SCAN single point with independent-particle optics (5 atoms, 864 k-points, 432-point k-mesh for the optics, 92 bands, k·p interpolation between the k-points): 1.9 min on 4 vCPUs (AMD EPYC)."]}}